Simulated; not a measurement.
{"film": "amorphous InGaZnO₄ of low density (5.53 g/cm³)", "defect": "an oxygen vacancy", "method": "Plane-wave PAW DFT in VASP 6.6.1, with the potentials In_d, Ga_d_GW, Zn, O and H, at 450 eV, in a periodic amorphous cell of about 72 metal atoms, made self-consistent at the one k-point (¼, ¼, ¼). Each run begins with a rough one in PBEsol, which in a charged cell gives a BRMIX warning, as it starts from neutral atoms. Every run is a single point at a structure that r²SCAN relaxed in our DFT code, in a cell that a learned potential had quenched. A defect's structure is a minimum from a search about one site. It needn't be the lowest there, nor its charge the stable one. The cell has one defect for about 100 O, and a uniform background cancels any charge. Its O are matched to the perfect film's by the least movement, which also names any vacant site, and a distance from the defect is from the nearest of that site and its H. r²SCAN and LAK are meta-GGAs, and HSE06 is a screened hybrid. A hyperfine coupling, as ESR or ENDOR sees it, is between the cell's one unpaired electron and a nucleus, with the atoms at rest, scalar relativity and no spin–orbit coupling. It has an isotropic (Fermi contact) part and a dipolar one, and its principal values include both. The core's polarisation is included for O, and left out for the metals. The nuclear g-factors are 5.586 for ¹H, −0.758 for ¹⁷O, 1.231 for ¹¹⁵In, 1.344 for ⁶⁹Ga and 0.350 for ⁶⁷Zn, from PySCF's table. An atom's spin is that within its own sphere, so the atoms' spins add up to less than one, and H's small sphere holds only about 37% of a neutral H atom's. The spread is the share of the atoms over which the spin lies, by the participation ratio of their spins' sizes. The pattern's standard deviation is that in field of all the ESR lines together, resolved splittings included, from the couplings of all the cell's In, Ga and H, taken as those isotopes, over all directions, at a g of 2 and in a much greater field. It isn't one line's width, and where one nucleus gives most of it, ESR may see separate lines. In, Ga and Zn count as bonded to O within 2.65, 2.35 and 2.5 Å, and to H within 2.45, 2.2 and 2.25, and H to O within 1.3.", "film's_making": "The film is modelled by 8 cubic, periodic and stoichiometric cells of 168 atoms, with no surface and no hydrogen of their own. A learned potential cooled each from a melt, at 10 K/ps from 1,900 to 700 K, in a swollen box that it then released, which left it less dense, with wider voids. r²SCAN relaxed the cells to zero pressure, though a cube keeps a shear stress of about 1 GPa, and aged them: it put a vacancy (neutral, and +2) or a proton at each O, or a hydride beside each metal atom, relaxed, undid that and relaxed again, and kept any form that was over 0.04 eV lower with no O–O or metal–metal bond. A wider search can still find lower ones. A sputtered or ALD film isn't made so, and its structure may differ.", "known_errors": "Such a form is almost never the stable one, and many sites have none. Of about 2,100, 99% lay over the mean of the two neighbouring charges in HSE06, and a neutral H atom by 1.7 to 3.2 eV. In eight small radicals in r²SCAN, each element's largest principal values were on average within 3% of those of PySCF with all electrons. In another, whose spin lies in a p orbital of O, r²SCAN's isotropic part there was 50% too large, and HSE06's 4%. At a Zn with spin in its d shell, the core's term that is left out can exceed the isotropic coupling. In six defects' cells in r²SCAN, four k-points moved the largest isotropic coupling by at most 3%, though in three the gap closed, so a larger cell, which wasn't tried, might not hold the electron so. LAK's and HSE06's values are at r²SCAN's structure, and would differ at their own. No second code has repeated a film.", "lab_check": "Against the largest principal values at ten nuclei, of interstitial Zn in ZnSe, H in CaF₂, muonium in MgO and the radicals ZnH, GaO and InO, HSE06's median miss was 5%, with eight within 30%, which passes our bars of 15% and three quarters. r²SCAN's was 5%, and LAK's 6%. But the only Ga and In among them, in GaO and InO, were 46 and 68% too small in HSE06, 30 and 44% in r²SCAN, and 10 and 12% in LAK. We found no measured coupling of a vacancy, or in a film.", "series": "Hyperfine couplings: oxygen vacancies in amorphous InGaZnO₄ of low density (5.53 g/cm³)", "cell": {"name": "cell 2, site 116", "atoms_with_no_defect": "In24 Ga24 Zn24 O96", "side_Å": 12.94, "film's_density_g/cm³": 5.53}, "charge": "+1", "metals_about_the_vacant_site_in_the_perfect_film": "In2GaZn", "atoms_within_4_Å_of_the_defect_or_described_below,_by_their_numbers_in_this_cell,_xyz_in_Å": "the vacant site: 0.00 0.00 0.00; Zn 64: -0.82 -1.41 -0.34; Ga 27: 0.12 0.30 1.89; In 19: 0.95 1.98 -0.78; O 113: 0.58 1.99 1.41; In 10: 2.21 -1.46 0.22; O 107: 1.52 -0.83 2.07; O 121: 2.61 0.60 -0.46; O 88: -1.60 -2.34 1.22; O 112: 2.04 -1.55 -1.87; O 143: 0.25 1.57 -2.82; O 80: -1.20 0.10 3.10; O 159: 0.94 -3.20 0.37; O 82: -1.97 -2.30 -1.51; O 103: -0.64 3.46 -0.79; Zn 54: -2.82 -1.15 2.29; Zn 69: -0.96 3.67 1.12; In 3: -3.25 -3.26 -0.09", "electrons": "one more than O²⁻, OH⁻, H⁻ and H₂ need", "spin's_spread": {"r²SCAN": 0.047, "LAK": 0.047, "HSE06": 0.043}, "atom_with_the_most_spin_in_its_sphere": {"r²SCAN": "Zn 64", "LAK": "Zn 64", "HSE06": "Zn 64"}, "nuclei,_which_are_any_H_and_the_atoms_with_the_most_spin_or_contact_density": [{"nucleus": "⁶⁷Zn of atom 64", "neighbours": "O at 1.87 and 1.98 Å; nearest metal Ga at 2.96 Å", "from_the_defect_Å": 1.67, "in_the_perfect_film": "O at 1.82, 1.82 and 2.06 Å; nearest metal In at 3.04 Å", "moved_from_there_Å": 0.4, "spin_in_s,_p_and_d": {"r²SCAN": "0.098 0.072 -0.008", "LAK": "0.101 0.075 -0.010", "HSE06": "0.099 0.070 -0.004"}, "isotropic_coupling_MHz": {"r²SCAN": 446, "LAK": 440, "HSE06": 439}, "principal_values_MHz": {"r²SCAN": [435, 436, 467], "LAK": [429, 429, 462], "HSE06": [428, 428, 461]}}, {"nucleus": "¹⁷O of atom 107", "neighbours_(and_how_many_O_each_metal_has)": "Ga at 1.81 Å (3 O), Zn at 1.96 Å (4 O), In at 2.07 Å (5 O)", "from_the_defect_Å": 2.7, "in_the_perfect_film": "Ga at 1.84 Å (4 O), Zn at 1.92 Å (4 O), In at 2.07 Å (6 O)", "moved_from_there_Å": 0.15, "spin_in_s,_p_and_d": {"r²SCAN": "0.003 0.067 0.000", "LAK": "0.003 0.067 0.000", "HSE06": "0.004 0.065 0.000"}, "isotropic_coupling_MHz": {"r²SCAN": -26.9, "LAK": -29.4, "HSE06": -28.0}, "principal_values_MHz": {"r²SCAN": [-13.2, -13.5, -53.9], "LAK": [-16.6, -17.0, -54.6], "HSE06": [-14.6, -14.8, -54.7]}}, {"nucleus": "¹⁷O of atom 88", "neighbours_(and_how_many_O_each_metal_has)": "Ga at 1.86 Å (4 O), Zn at 1.98 Å (2 O), Zn at 2.01 Å (5 O), In at 2.30 Å (5 O)", "from_the_defect_Å": 3.09, "in_the_perfect_film": "Ga at 1.85 Å (4 O), Zn at 1.99 Å (5 O), Zn at 2.06 Å (3 O), In at 2.28 Å (5 O)", "moved_from_there_Å": 0.11, "spin_in_s,_p_and_d": {"r²SCAN": "0.004 0.058 0.000", "LAK": "0.004 0.059 0.000", "HSE06": "0.005 0.055 0.000"}, "isotropic_coupling_MHz": {"r²SCAN": -37.9, "LAK": -39.6, "HSE06": -38.5}, "principal_values_MHz": {"r²SCAN": [-26.3, -26.6, -60.9], "LAK": [-28.6, -28.7, -61.6], "HSE06": [-27.3, -27.5, -60.8]}}, {"nucleus": "⁶⁹Ga of atom 27", "neighbours": "O at 1.80, 1.81 and 1.82 Å; nearest metal Zn at 2.96 Å", "from_the_defect_Å": 1.92, "in_the_perfect_film": "O at 1.83, 1.84, 1.84 and 1.90 Å; nearest metal In at 3.04 Å", "moved_from_there_Å": 0.13, "spin_in_s,_p_and_d": {"r²SCAN": "0.009 0.030 0.014", "LAK": "0.007 0.028 0.014", "HSE06": "0.011 0.034 0.015"}, "isotropic_coupling_MHz": {"r²SCAN": 159, "LAK": 123, "HSE06": 183}, "principal_values_MHz": {"r²SCAN": [131, 132, 214], "LAK": [93, 95, 182], "HSE06": [154, 155, 241]}}, {"nucleus": "¹¹⁵In of atom 3", "neighbours": "O at 2.09, 2.09, 2.12, 2.13 and 2.30 Å; nearest metal Zn at 3.06 Å", "from_the_defect_Å": 4.6, "in_the_perfect_film": "O at 2.07, 2.09, 2.11, 2.14 and 2.28 Å; nearest metal Zn at 3.04 Å", "moved_from_there_Å": 0.12, "spin_in_s,_p_and_d": {"r²SCAN": "0.002 0.000 0.000", "LAK": "0.002 0.000 0.000", "HSE06": "0.002 0.000 0.000"}, "isotropic_coupling_MHz": {"r²SCAN": 64.1, "LAK": 51.3, "HSE06": 56.6}, "principal_values_MHz": {"r²SCAN": [62.9, 63.4, 66.2], "LAK": [50.1, 50.5, 53.5], "HSE06": [55.3, 55.8, 58.8]}}, {"nucleus": "¹¹⁵In of atom 10", "neighbours": "O at 2.06, 2.07, 2.10, 2.16 and 2.21 Å; nearest metal Ga at 2.99 Å", "from_the_defect_Å": 2.66, "in_the_perfect_film": "O at 2.07, 2.10, 2.13, 2.16, 2.21 and 2.49 Å; nearest metal Ga at 3.01 Å", "moved_from_there_Å": 0.16, "spin_in_s,_p_and_d": {"r²SCAN": "-0.002 -0.002 0.004", "LAK": "-0.003 -0.003 0.004", "HSE06": "-0.001 -0.001 0.004"}, "isotropic_coupling_MHz": {"r²SCAN": -55.8, "LAK": -71.3, "HSE06": -36.8}, "principal_values_MHz": {"r²SCAN": [-48.5, -59.0, -59.9], "LAK": [-63.6, -74.5, -75.8], "HSE06": [-27.8, -40.9, -41.8]}}], "ESR_pattern's_standard_deviation_mT": {"whole": {"r²SCAN": 11.5, "LAK": 11.3, "HSE06": 11.0}, "without_the_nucleus_that_adds_most": {"r²SCAN": 9.4, "LAK": 8.6, "HSE06": 8.1}}, "run_times": ["r²SCAN single point with spin, and hyperfine couplings, in VASP (167 atoms): 2,065 s on 16 vCPUs (Intel Xeon).", "LAK single point with spin, and hyperfine couplings, in VASP (167 atoms): 1,572 s on 16 vCPUs (Intel Xeon).", "HSE06 single point with spin, and hyperfine couplings, in VASP (167 atoms): 3,067 s on 32 vCPUs (Intel Xeon)."]}